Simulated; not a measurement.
{"formula": "YInSe2", "space_group": "R3m", "property": "band gap under pressure", "method": {"name": "r²SCAN+rVV10, from cells of slightly less and more volume with the shape and atoms relaxed, at 0 K", "program": "dft", "known_error": "In our tests of r²SCAN on nine mostly stiff crystals without moments, the gap's dE/d ln V was on average 1.0 eV from the measured one and its dE/dP 7 meV per GPa, though a soft crystal's error per GPa can be many times that."}, "caution": "The crystal's structure or ground state is in some doubt; see the notes after the results.", "structure": {"cell": {"a": 4.089, "c": 23.401}, "sites": [["Y", "3a", 0, 0, 0], ["In", "3a", 0, 0, 0.1694], ["Se", "3a", 0, 0, 0.4019], ["Se", "3a", 0, 0, 0.5967]], "relaxed_in": "r²SCAN+rVV10", "starting_structure": "a calculated one from the Alexandria database"}, "values": {"gap_slope_with_pressure_meV_per_GPa": -134, "gap_slope_with_log_volume_eV": 5.52, "least_direct_gap_slope_with_log_volume_eV": 4.68, "hydrostatic_bulk_modulus_GPa": 41.2}, "ground_state": {"method": "r²SCAN+rVV10", "program": "dft", "energy_above_hull_meV_per_atom": 54, "band_gap_eV": 0.71, "magnetic_order": "none"}, "notes_on_the_results": {"notes": ["With 2% less and more volume (steps of 0.02 in ln V), and the shape and atoms relaxed, the pressure changes by +0.86 and −0.79 GPa, which is a bulk modulus of 41.2 GPa. Each 1% of volume changes a by 0.36% and c by 0.29%.", "The r²SCAN+rVV10 gap changes by −114 meV when squeezed and by +107 meV when stretched, so dE/d ln V is 5.52 eV and dE/dP is −133.9 meV per GPa.", "The least direct gap changes by −97 meV when squeezed and by +90 meV when stretched, so its dE/d ln V is 4.68 eV and its dE/dP is −113.5 meV per GPa.", "The remaining notes are on the crystal's structure and ground state.", "Another structure of this formula, one built by analogy with a form of TlYSe₂, in space group R-3m, lies 20 meV per atom below the crystal.", "At its size, the gap in r²SCAN+rVV10 is typically 20 to 40% too narrow, by our tests, and can be under half the real one."]}, "run_times": {"this_property": ["r²SCAN+rVV10 relaxation in a fixed cell, 5 runs (4 atoms, 392 k-points): from 19 s (2 steps) to 35 s (5 steps) on 4 vCPUs (Intel Xeon), summing to 2.1 min.", "r²SCAN+rVV10 single point with band energies, 3 runs (4 atoms, 242 k-points, bands at 39 k-points): 11 to 13 s each on 4 vCPUs (Intel Xeon), summing to 36 s.", "Together these used 11 vCPU-minutes."]}}